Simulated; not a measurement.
{"formula": "Pb2ZrTiO6", "space_group": "R3m", "property": "a dopant's or impurity's charge states, levels and formation energy", "of": {"defect": "Sb on Ti's site"}, "series": ["Guests on Ti's site in Pb2ZrTiO6 (R3m)", "Sb on Ti's site in different crystals"], "results": {"r²SCAN": {"method": {"name": "r²SCAN supercell at one k-point, searched from several starting structures in PBEsol, corrected for its size, and set against HSE06's band edges, with the energies of the states that are stable or nearly so from a larger supercell of 130 atoms", "program": "VASP 6.6.1 for the supercells and the alignment of the band edges, and our DFT code for the host's permittivities, gap in HSE06 and competing phases, with our own scripts for the search, the relaxations and the size correction", "known_error": "As it's run here, 16 levels of single donors were 0.12 eV from measured ones on average, or 39% of their mean depth. It gave no value for 4 more, which may be the harder ones. The tests of the method as it's run here weren't blind: the calculation, and our rules for which values count, were refined after results on those cases had been seen, though nothing was fitted to them. With earlier builds and no larger supercell, a blind test missed our pass mark on 20 donors, whose depths were 0.15 eV from measured ones on average (75% of the mean depth). Formation energies were checked only for 8 interstitial 3d metals in Si, and were 0.43 eV (16%) from measured ones on average, and mostly too low.", "formation_energies": "They are VASP's, all raised by 0.21 eV, which is our DFT code's difference from it on single points at a charge of +1, each with its own elements. That is because VASP's PAW files here are lighter."}, "values": {"host_band_gap_in_HSE06_eV": 3.88, "stable_charges": null, "transition_levels": [{"charges": "+1/0", "above_valence_band_eV": null, "below_conduction_band_eV": null}], "formation_energy_with_fermi_level_at_valence_band_top_eV": {"+1": -2.11, "0": null}, "formation_energy_with_fermi_level_in_mid_gap_eV": -0.17, "growth_for_these_energies": {"favours_the_defect": "most", "chemical_potentials_from_elements_at_0_K_eV": {"Sb": -0.06, "Ti": -5.38}, "in_equilibrium_with": ["the phases into which the crystal would decompose, in its place", "solid Pb₃Sb₂ from Alexandria", "solid PbO from the Materials Project", "solid Pb₄Zr₂Sb₂O₁₃ from the Materials Project", "solid PbTiO₃ from the Materials Project", "solid ZrO₂ from the Materials Project"]}, "unpaired_electrons": {"+1": 0, "0": 1}}, "bader_charges": {"method": "Bader's partition of r²SCAN's density in our DFT code, on VASP's structures and spins, in units of e. They are usually much smaller than formal charges.", "by_the_cell's_charge": {"+1": {"guest": 3.15, "atom_that_it_replaces": 2.35, "nearest_neighbours": [{"element": "O", "count": 6, "mean_charge": -1.34, "in_the_perfect_crystal": -1.3}]}, "−1": {"guest": 2.07, "atom_that_it_replaces": 2.35, "nearest_neighbours": [{"element": "O", "count": 6, "mean_charge": -1.32, "in_the_perfect_crystal": -1.3}]}}}, "second_code": {"method": "Our DFT code repeated the stable states in r²SCAN as single points on VASP's structures and spins, with its own PAW files and its own energies of the elements. It then searched each for a lower electronic state, with the spin free and the atoms held. The structures, the band edges, any change in a larger supercell and any hydrogen-like estimate are taken from the first calculation, so those aren't checked.", "formation_energy_from_the_elements_in_mid_gap": {"VASP_eV": 4.94, "dft_eV": 5.15, "difference_as_percent": 4.3}, "search_by_charge": {"+1": "It found no state more than 0.05 eV lower.", "−1": "It found no state more than 0.05 eV lower."}}}, "HSE06": {"method": {"name": "HSE06 supercell at one k-point, with the atoms relaxed from where r²SCAN left them after a search in PBEsol, and also from where the other hybrid did, and corrected for its size, with r²SCAN's changes of energy in a larger supercell of 130 atoms", "program": "Our DFT code, after the semilocal runs in VASP 6.6.1, with our own scripts for the search, the relaxations and the size correction", "known_error": "As it's run here, 19 levels of single donors were 0.10 eV from measured ones on average, or 32% of their mean depth. It gave no value for 1 more, which may be the harder ones. The tests of the method as it's run here weren't blind: the calculation, and our rules for which values count, were refined after results on those cases had been seen, though nothing was fitted to them. With an earlier build of VASP, no larger supercell and the atoms held, a blind test missed our pass mark on 20 donors, whose depths were 0.13 eV from measured ones on average (59% of the mean depth)."}, "values": {"host_band_gap_eV": 3.92, "stable_charges": null, "transition_levels": [{"charges": "+1/-1", "above_valence_band_eV": null, "below_conduction_band_eV": null}]}}, "DD-RSH-CAM": {"method": {"name": "DD-RSH-CAM supercell at one k-point, with the atoms relaxed from where r²SCAN left them after a search in PBEsol, and also from where the other hybrid did, and corrected for its size, with r²SCAN's changes of energy in a larger supercell of 130 atoms", "program": "Our DFT code, after the semilocal runs in VASP 6.6.1, with our own scripts for the search, the relaxations and the size correction", "known_error": "As it's run here, 20 levels of single donors were 0.15 eV from measured ones on average, or 50% of their mean depth, and mostly too deep. The tests of the method as it's run here weren't blind: the calculation, and our rules for which values count, were refined after results on those cases had been seen, though nothing was fitted to them. With an earlier build of VASP, no larger supercell and the atoms held, a blind test missed our pass mark on 17 donors, whose depths were 0.19 eV from measured ones on average (79% of the mean depth)."}, "values": {"host_band_gap_eV": 4.42, "stable_charges": null, "transition_levels": [{"charges": "+1/0", "above_valence_band_eV": 3.26, "below_conduction_band_eV": 1.16}, {"charges": "0/-1", "above_valence_band_eV": null, "below_conduction_band_eV": null}]}}}, "formation_energy_from_the_elements_in_mid_gap": {"about": "The guest comes from its element at 0 K, and any atom that it replaces returns to its own, so no compound limits their chemical potentials. The Fermi level is in the middle of HSE06's gap, and each method has its own lowest charge there. The elements have r²SCAN's structures and magnetic orders in each method, but for weak moments and moves worth under 0.05 eV, and any change that r²SCAN found in a larger supercell is added in each. Unless it's noted otherwise, the r²SCAN and rev-vdW-DF2 values are VASP's, shifted by our DFT code's difference from it on single points in r²SCAN. The HSE06 value comes from the same code and supercells as its levels, with no dispersion forces. The rev-vdW-DF2 value comes from single points in VASP on r²SCAN's structures and spins, at each charge within 0.5 eV of the lowest in r²SCAN. HSE06's and rev-vdW-DF2's formation energies haven't been checked against measurements. HSE06's value rests on elemental Ti, and a hybrid is poorly suited to a metal with partly filled d bands. The shift of VASP's values is 0.21 eV upwards.", "r²SCAN": {"program": "VASP, shifted towards our DFT code", "charge": 1, "energy_eV": 5.15}, "HSE06": {"program": "our DFT code", "charge": 1, "energy_eV": 5.26, "by_charge_with_fermi_level_at_valence_band_top_eV": {"+1": 3.3}}, "rev-vdW-DF2": {"program": "VASP, shifted towards our DFT code", "charge": 1, "energy_eV": 5.3}, "agreement": {"on_the_sign": "they agree", "spread_eV": 0.15, "spread_as_percent_of_the_mean_size": 3}}, "explaining_quantities": {"about": "These are for the first supercell, and the charges that came out stable, except those whose energy is only an estimate. Each functional relaxes from the last one's structure, and stops once it's predicted to gain under 8 meV more (16 in r²SCAN, after its first step), so distances may be a few hundredths of an Å off its own minimum, or still the last one's. One k-point can split bonds that should be equal, by as much as 6% for a soft centre in a narrow gap, and so a splitting of that size doesn't show a real distortion. A guest's move off its site may be false too. Orbitals are Kohn–Sham ones at the supercell's one k-point, which misses the band edges, and count from that functional's own valence-band top with no correction for the cell's charge, so they aren't transition levels. The nearest atoms needn't all be bonded.", "host_band_edges_on_r²SCAN's_structure_with_the_mean_potentials_aligned": {"r²SCAN": {"valence_band_top_eV": 0.0, "conduction_band_bottom_eV": 2.99}, "HSE06": {"valence_band_top_eV": -0.43, "conduction_band_bottom_eV": 3.45}}, "host_static_permittivity_in_r²SCAN_principal_values": [30.0, 177.4, 177.4], "r²SCAN": {"moments_and_shares": "within VASP's atomic spheres", "nearest_atoms_of_the_replaced_atom_Å": {"O": [1.9, 1.9, 1.9, 2.07, 2.07, 2.07]}, "by_charge": {"+1": {"is_settled": false, "nearest_atoms_Å": {"O": [1.95, 1.96, 1.96, 1.99, 1.99, 1.99]}, "guest_off_its_site_Å": 0.1, "largest_move_of_a_host_atom_Å": 0.18, "the_cell's_moment_μB": 0, "highest_filled_orbital": {"eV": -0.3, "percent_on_the_guest": 0}, "lowest_empty_orbital": {"eV": 3.11, "percent_on_the_guest": 0}}, "-1": {"is_settled": false, "nearest_atoms_Å": {"O": [2.09, 2.15, 2.17, 2.19, 2.24, 2.35]}, "guest_off_its_site_Å": 0.04, "largest_move_of_a_host_atom_Å": 0.61, "the_cell's_moment_μB": 0, "highest_filled_orbital": {"eV": 1.6, "percent_on_the_guest": 28}, "lowest_empty_orbital": {"eV": 3.16, "percent_on_the_guest": 0}}}}, "HSE06": {"moments_and_shares": "Hirshfeld's and Voronoi's, in our DFT code", "nearest_atoms_of_the_replaced_atom_Å": {"O": [1.88, 1.88, 1.89, 2.09, 2.09, 2.09]}, "by_charge": {"+1": {"is_settled": false, "nearest_atoms_Å": {"O": [1.96, 1.97, 1.97, 2.0, 2.0, 2.0]}, "guest_off_its_site_Å": 0.13, "largest_move_of_a_host_atom_Å": 0.2, "the_cell's_moment_μB": 0, "highest_filled_orbital": {"eV": -0.31, "percent_on_the_guest": 0}, "lowest_empty_orbital": {"eV": 4.1, "percent_on_the_guest": 0}}, "-1": {"is_settled": false, "nearest_atoms_Å": {"O": [2.06, 2.14, 2.15, 2.17, 2.23, 2.45]}, "guest_off_its_site_Å": 0.13, "largest_move_of_a_host_atom_Å": 0.65, "the_cell's_moment_μB": 0, "highest_filled_orbital": {"eV": 1.47, "percent_on_the_guest": 29}, "lowest_empty_orbital": {"eV": 4.12, "percent_on_the_guest": 0}}}}, "DD-RSH-CAM": {"moments_and_shares": "Hirshfeld's and Voronoi's, in our DFT code", "nearest_atoms_of_the_replaced_atom_Å": {"O": [1.88, 1.88, 1.88, 2.09, 2.09, 2.1]}, "by_charge": {"+1": {"is_settled": false, "nearest_atoms_Å": {"O": [1.96, 1.96, 1.96, 2.0, 2.0, 2.0]}, "guest_off_its_site_Å": 0.13, "largest_move_of_a_host_atom_Å": 0.19, "the_cell's_moment_μB": 0, "highest_filled_orbital": {"eV": -0.29, "percent_on_the_guest": 0}, "lowest_empty_orbital": {"eV": 4.75, "percent_on_the_guest": 1}}, "0": {"is_settled": false, "nearest_atoms_Å": {"O": [1.95, 1.95, 1.95, 2.0, 2.0, 2.01]}, "guest_off_its_site_Å": 0.12, "the_cell's_moment_μB": 1, "moment_on_the_guest_μB": 0.0, "highest_filled_orbital": {"eV": 1.44, "percent_on_the_guest": 0}, "lowest_empty_orbital": {"eV": 4.59, "percent_on_the_guest": 2}}, "-1": {"is_settled": false, "nearest_atoms_Å": {"O": [2.03, 2.12, 2.15, 2.17, 2.24, 2.51]}, "guest_off_its_site_Å": 0.14, "largest_move_of_a_host_atom_Å": 0.66, "the_cell's_moment_μB": 0, "highest_filled_orbital": {"eV": 1.41, "percent_on_the_guest": 31}, "lowest_empty_orbital": {"eV": 4.78, "percent_on_the_guest": 0}}}}}, "structure": {"host": {"relaxed_in": "r²SCAN", "relaxed_by": "our DFT code", "cell": {"a": 5.734, "c": 14.243}, "sites": [["Pb", "3a", 0, 0, 0], ["Pb", "3a", 0, 0, 0.4975], ["Zr", "3a", 0, 0, 0.7297], ["Ti", "3a", 0, 0, 0.2297], ["O", "9b", 0.1667, 0.8333, 0.2936], ["O", "9b", 0.1768, 0.8232, 0.7988]], "starting_structure": "a calculated one from the Materials Project"}, "defect_in_r²SCAN": {"supercell_vectors_Å": [[5.734, -6.621, -4.748], [-2.867, 8.276, -4.748], [5.734, 6.621, 4.748]], "the_16_nearest_atoms_from_the_guest_by_charge_Å": {"+1, not settled": [["O", 0.0, 1.65, 1.04], ["O", 1.43, -0.83, 1.04], ["O", -1.44, -0.82, 1.04], ["O", 0.0, -1.55, -1.25], ["O", -1.34, 0.77, -1.25], ["O", 1.34, 0.77, -1.26], ["Pb", 0.01, 0.03, -3.35], ["Pb", 2.99, -1.72, -0.85], ["Pb", -2.99, -1.73, -0.86], ["Pb", 0.01, 3.46, -0.87], ["Pb", -2.89, 1.66, 1.58], ["Pb", 0.0, -3.34, 1.57], ["Pb", 2.9, 1.68, 1.57], ["Pb", 0.0, 0.0, 3.92], ["Zr", 0.0, -3.32, -2.27], ["Zr", -2.88, 1.65, -2.27]], "-1, not settled": [["O", 0.25, -1.53, -1.4], ["O", 1.17, 1.05, -1.46], ["O", -1.56, 0.51, -1.42], ["O", 1.86, -0.75, 0.88], ["O", -1.51, -1.4, 0.88], ["O", -0.44, 2.14, 0.88], ["Pb", -0.06, 0.06, -3.4], ["Pb", -2.88, -1.69, -1.0], ["Pb", 3.02, -1.61, -0.98], ["Pb", -0.07, 3.42, -0.99], ["Pb", -0.05, -3.32, 1.46], ["Pb", -2.84, 1.77, 1.44], ["Pb", 2.96, 1.66, 1.46], ["Pb", -0.06, 0.05, 3.81], ["Zr", 0.02, -3.3, -2.35], ["Zr", 2.85, 1.7, -2.37]]}}}, "notes": {"on all the methods": ["Charges from +1 to −1 were calculated, in a supercell of 60 atoms whose images lie 10.0 Å apart. There, at one mean-value k-point, away from Γ, VASP relaxed 31 defect structures with PBEsol, and then, with r²SCAN, the best at each charge that the defect held. A relaxation stops, often at its first step in the second functional, once it is predicted to gain under 4 meV more in the first or 8 meV in the second (16 after its first step), and that gain is counted. One that runs out of steps may have up to 50 meV left. The size correction (after Kumagai and Oba) uses a static permittivity of 30 to 177 by axis. Of the structures in PBEsol, 16 began from random distortions, at charges of +1 and −1, and six of these came to no usable end. Where PBEsol left other forms near the best there, the lowest few were relaxed in r²SCAN too. Last, two in PBEsol began from the best structure of a nearby charge. That stage found no clearly lower state that is counted. Since the first supercell's size can decide between close structures, two more of them, at charges of +1 and −1, were relaxed in r²SCAN in a larger one too. No clearly lower state came of that.", "Only the nearest neighbours are listed, so longer bonds may be left out.", "Every value leaves out spin–orbit coupling, which in r²SCAN narrows the host's gap by 0.03 eV (1%).", "The host was relaxed with its symmetry kept. On a coarser k-mesh that both codes took, VASP's gap with the supercell's PAW files differs from our DFT code's in HSE06 by −0.056 eV (−1.4%), and in DD-RSH-CAM by +0.013 eV (+0.3%). The conduction-band bottom is set by our DFT code's gap, so depths below it from VASP's cells would change by as much against VASP's own.", "DD-RSH-CAM's share of exact exchange comes from the electronic permittivity in r²SCAN, and wasn't made self-consistent. Fitted to the screening in the random-phase approximation on r²SCAN's bands, its inverse range is 1.40 Å⁻¹.", "The search can still miss a lower structure. In 91 settled defects of a random sample, twelve further random starting structures at each charge that they held lowered the least energy at some Fermi level by over 0.1 eV in 11, in r²SCAN's first supercell. The median of those falls was 0.4 eV (17% of the gap), and the largest 1.9 eV. Counting unstable charges too, 27 of 424 states fell by over 0.1 eV. This record's values include no such further random structures.", "To scale any error here, 0.1 eV is 2.6% of this crystal's gap in HSE06. The tests and other runs of ours that the methods' notes cite mostly used earlier builds of the programs."], "on r²SCAN": ["Aligned by the mean electrostatic potential, HSE06's valence-band top lies 0.43 eV below r²SCAN's, and its conduction-band bottom 0.46 eV above r²SCAN's, whose gap is 2.99 eV with the supercell's settings. Unless it is said below, a deep level stays put while those edges move, so its depth changes by that edge's shift.", "With r²SCAN, VASP also relaxed the states that are stable or nearly so in a larger supercell, of 130 atoms whose images lie 12.8 Å apart, and corrected them likewise. That changed their energies by +0.03 eV at +1, −0.08 eV at 0, −0.02 eV at 0 with the electron trapped and −0.11 eV at −1. The results include those changes, while the structures are the first cell's. Any other charge takes the change of the nearest one that was repeated without a trapped carrier. Counting from the valence-band top, the first cell alone gave (+1/−1) at 3.30 eV. Not all of that is settled.", "At a charge of +1, it has 6 O at 1.95 to 1.99 Å, where Ti had 6 O at 1.89 to 2.09 Å. At a charge of −1, it has 6 O at 2.09 to 2.35 Å, where Ti had 6 O at 1.89 to 2.09 Å.", "These energies put the crystal 31 meV per atom above its competing phases of other formulas, so it is taken as level with them, which narrows the chemical potentials' range or fixes them.", "The following capture's numbers are only for information, and aren't settled, since the energy of one of its two charges isn't. At a charge of 0 the defect can capture a hole from the valence-band top, which frees 3.43 eV. The atoms then move, by 3.3 amu^½ Å in mass-weighted distance, and give 0.78 eV to phonons, so the emission peaks at 2.65 eV. That relaxation includes its change of +0.08 eV from the first supercell to the larger one in r²SCAN. Of the first supercell's 0.70 eV, 0.26 eV is the correction for the cell's size, mostly for the ions' polarisation beyond it. The motion and its forces are only those within the cell. By the forces that set off that motion, the phonons' mean energy is 78 meV, and so the Huang–Rhys factor is 10. That makes the band 0.58 eV wide at half its height in the cold, and 0.61 eV at 300 K. The two states' parabolas cross 2.2 eV up, which is the classical barrier to capture without light. Any error in HSE06's gap passes into these energies. This capture is at the level (+1/0), 3.43 eV above the valence-band top and 0.45 eV below the conduction-band bottom. That isn't among the levels above, since the state at a charge of 0 misses being stable by 0.20 eV where it comes nearest. In that state the electron traps itself. 83% of its orbital is on one Ti. The Ti's 6 bonds to O, of 1.90 to 2.10 Å, lengthen by between 0.01 and 0.13 Å.", "At a charge of −1, but for the move of the conduction-band bottom to HSE06's, electrons are bound hardly more deeply than in the perfect crystal, if at all, and may lie on the host. So that charge isn't counted. The charge 0 misses being stable by 0.20 eV. But its electron is taken to move with the conduction-band bottom from r²SCAN to HSE06, which adds 0.46 eV, while those at −1 aren't, with much the same bonds to the guest. So it may be stable, and its energy and levels aren't settled. Whether a charge more negative than 0 is stable isn't known, since that turns on an energy that this method can't give.", "These numbers aren't settled, and are only for information. The charges that came out stable are +1 and −1. With the Fermi level at the valence-band top, the formation energy came out at 1.32 eV at a charge of 0 and 4.35 eV at −1. A localised carrier's energy is from an orbital of the distorted cell without it, and moves with its band edge from r²SCAN to HSE06. Counted from the valence-band top, the runs put the level (+1/−1) at 3.23 eV.", "O₂ is taken as no richer than at 1000 K and 1 bar, and all else is at 0 K. With the Fermi level less than 2.11 eV above the valence-band top its energy is below zero, so it would form until it had pushed the Fermi level back.", "In such a compound of Pb and Ti, HSE06's gap may be too wide as well as too narrow, and the levels' depths err with it. The edges' error also passes into the formation energies of charged states, and of those with a shallow or localised carrier.", "The chemical potentials rest on energies at 0 K in r²SCAN, by our DFT code, of the elements, the host and any competing phases, each relaxed within its symmetry and searched for lower magnetic states in small cells. Those phases were picked from lists of known and predicted crystals by earlier calculations and learned potentials' estimates, so one may have been missed. Unmeasured cells that seem to be only the host with a little of the guest weren't counted.", "The potentials depend on a compound of which our lists have no measured structure. If it isn't really so stable, the defect would usually cost less."], "on HSE06": ["Our DFT code then relaxed the perfect cell and five of the defect's structures in HSE06, on the same lattice. The perfect cell's atoms moved by up to 0.04 Å, which gained 0.07 eV, and the defect's structures were given the same moves beforehand. The valence-band top and the gap of 3.92 eV are HSE06's by our DFT code for the crystal's own cell, whose atoms were relaxed likewise, but on a k-mesh and with its symmetry kept. That widened the gap by 0.04 eV.", "The study in r²SCAN has these doubts. At a charge of −1, but for the move of the conduction-band bottom to HSE06's, electrons are bound hardly more deeply than in the perfect crystal, if at all, and may lie on the host. So that charge isn't counted. The charge 0 misses being stable by 0.20 eV. But its electron is taken to move with the conduction-band bottom from r²SCAN to HSE06, which adds 0.46 eV, while those at −1 aren't, with much the same bonds to the guest. So it may be stable, and its energy and levels aren't settled. Whether a charge more negative than 0 is stable isn't known, since that turns on an energy that this method can't give. The hybrid started only from its structures and what those became in the other hybrid, so a level beside a charge of −1 isn't settled here either.", "At each structure's end our DFT code searched for a lower electronic state, with the net spin free. The atoms were held in that search, so it can miss a state that is lower only once they have moved. For the states that count it found none more than 0.03 eV lower.", "At a charge of −1 the defect was also relaxed from the structure and spin that it has in DD-RSH-CAM, which gave the state that counts, whose gain on relaxing is from there.", "With r²SCAN, VASP also relaxed the states that are stable or nearly so in a larger supercell, of 130 atoms whose images lie 12.8 Å apart, and corrected them likewise. That changed their energies by +0.03 eV at +1, −0.02 eV at 0 and −0.11 eV at −1. HSE06 wasn't run in that cell, and its energies at those charges are given the same changes. Any other charge takes the change of the nearest one that was repeated without a trapped carrier. Where its own electron is spread and not trapped, that state takes the change of the one without it.", "As the Fermi level rises through the gap, the defect's charge seems to go from +1 to −1. (+1/−1) isn't settled, and came out 3.19 eV above the valence-band top and 0.73 eV below the conduction-band bottom. It takes more than one electron at once, but there the charge 0 lies 0.05 eV higher, so near that a negative U isn't shown.", "Counting from the valence-band top, the study from r²SCAN's energies, in HSE06's gap of 3.88 eV on r²SCAN's structure, has (+1/−1) at 3.23 eV. Not all of that study's levels are settled.", "The defect's own relaxation in HSE06 gained 0.03 eV at +1, 0.05 eV at 0 and 0.03 eV at −1.", "The following capture's numbers are only for information, and aren't settled, since one of its two states isn't counted as stable. At a charge of −1 the defect can capture a hole from the valence-band top, which frees 3.13 eV. Of that relaxation, 0.31 eV is the correction for the cell's size, mostly for the ions' polarisation beyond it. The motion and its forces are only those within the cell. By the forces that set off that motion, the phonons' mean energy is 48 meV, and so the Huang–Rhys factor is 39. That makes the band 0.70 eV wide at half its height in the cold, and 0.82 eV at 300 K. The two states' parabolas cross 0.22 eV up, which is the classical barrier to capture without light. Any error in HSE06's gap passes into these energies. This capture is at the level (0/−1), 3.13 eV above the valence-band top and 0.78 eV below the conduction-band bottom. That isn't among the levels above, since the state at a charge of 0 misses being stable by 0.05 eV where it comes nearest.", "In such a compound of Pb and Ti, HSE06's gap may be too wide as well as too narrow, and the levels' depths err with it."], "on DD-RSH-CAM": ["Our DFT code then relaxed the perfect cell and five of the defect's structures in DD-RSH-CAM, on the same lattice. The perfect cell's atoms moved by up to 0.06 Å, which gained 0.17 eV, and the defect's structures were given the same moves beforehand. The valence-band top and the gap of 4.42 eV are DD-RSH-CAM's by our DFT code for the crystal's own cell, whose atoms were relaxed likewise, but on a k-mesh and with its symmetry kept. That widened the gap by 0.05 eV. DD-RSH-CAM's share of exact exchange falls from 100% at short range to 16% at long range, which is the inverse of the crystal's electronic permittivity, and is half way between at 0.3 Å. Where a band edge is made of d levels whose shell isn't full, DD-RSH-CAM's gap can be far too wide: by 1 to 3 eV in the monoxides from MnO to NiO (Liu et al., 2020, J. Phys.: Condens. Matter 32, 015502). In our tests it is 0.7 eV too wide in TiO₂, whose shell is empty, and in LiCoO₂, whose cobalt has no moment, it is 6.5 eV where HSE06 gives 4.2.", "The study in r²SCAN has these doubts. At a charge of −1, but for the move of the conduction-band bottom to HSE06's, electrons are bound hardly more deeply than in the perfect crystal, if at all, and may lie on the host. So that charge isn't counted. The charge 0 misses being stable by 0.20 eV. But its electron is taken to move with the conduction-band bottom from r²SCAN to HSE06, which adds 0.46 eV, while those at −1 aren't, with much the same bonds to the guest. So it may be stable, and its energy and levels aren't settled. Whether a charge more negative than 0 is stable isn't known, since that turns on an energy that this method can't give. The hybrid started only from its structures and what those became in the other hybrid, so a level beside a charge of −1 isn't settled here either.", "At each structure's end our DFT code searched for a lower electronic state, with the net spin free. The atoms were held in that search, so it can miss a state that is lower only once they have moved. For the states that count it found none more than 0.03 eV lower.", "At a charge of −1 the defect was also relaxed from the structure and spin that it has in HSE06, which gave no clearly lower state that it holds tightly.", "With r²SCAN, VASP also relaxed the states that are stable or nearly so in a larger supercell, of 130 atoms whose images lie 12.8 Å apart, and corrected them likewise. That changed their energies by +0.03 eV at +1, −0.02 eV at 0 and −0.11 eV at −1. DD-RSH-CAM wasn't run in that cell, and its energies at those charges are given the same changes. Any other charge takes the change of the nearest one that was repeated without a trapped carrier. Where its own electron is spread and not trapped, that state takes the change of the one without it.", "Counting from the valence-band top, the study from r²SCAN's energies, in HSE06's gap of 3.9 eV, has (+1/−1) at 3.23 eV. That puts (+1/−1) 0.65 eV below HSE06's conduction-band bottom. Not all of that study's levels are settled.", "At a charge of +1, it has 6 O at 1.96 to 2.00 Å, where Ti had 6 O at 1.86 to 2.11 Å. At a charge of 0, with one unpaired electron and 85% of the atoms' spin on one Ti, it has 6 O at 1.95 to 2.01 Å, where Ti had 6 O at 1.86 to 2.11 Å. At a charge of −1, it has 5 O at 2.03 to 2.24 Å, where Ti had 6 O at 1.86 to 2.11 Å (of which 1 O is now 2.51 Å away).", "The defect's own relaxation in DD-RSH-CAM gained 0.03 eV at +1, 0.08 eV at 0 and 0.41 eV at −1.", "Of that relaxation, 0.08 eV is the correction for the cell's size, mostly for the ions' polarisation beyond it. The motion and its forces are only those within the cell. By the forces that set off that motion, the phonons' mean energy is 79 meV. That makes the band 0.59 eV wide at half its height in the cold, and 0.62 eV at 300 K. The two states' parabolas cross 1.9 eV up, which is the classical barrier to capture without light. Any error in DD-RSH-CAM's gap passes into these energies. Stiff modes rule the phonons' mean energy, and far softer ones the atoms' motion, so that Huang–Rhys factor can't be trusted. This hybrid's light, as it's calculated here, wasn't checked against measurement."]}, "run_times": ["HSE06 single point, with a search for lower states, in our DFT code, 2 runs (60 atoms): 232 to 356 s each on 8 vCPUs (AMD EPYC, Intel Xeon).", "HSE06 relaxation, with a search for lower states, in our DFT code, 7 runs (60 atoms): 218 to 2,182 s each on 8 vCPUs (AMD EPYC, Intel Xeon).", "HSE06 band edges of the host in our DFT code (10 atoms): 26 s on 16 vCPUs (AMD EPYC).", "HSE06 relaxation of the host's own cell in our DFT code (10 atoms): 149 s on 8 vCPUs (Intel Xeon).", "HSE06 band edges of the host in our DFT code (10 atoms): 80 s on 8 vCPUs (Intel Xeon).", "DD-RSH-CAM single point, with a search for lower states, in our DFT code, 2 runs (60 atoms): 196 to 562 s each on 8 vCPUs (AMD EPYC, Intel Xeon).", "DD-RSH-CAM relaxation, with a search for lower states, in our DFT code, 7 runs (60 atoms): 348 to 2,103 s each on 8 vCPUs (AMD EPYC).", "DD-RSH-CAM band edges of the host in our DFT code (10 atoms): 46 s on 16 vCPUs (AMD EPYC).", "DD-RSH-CAM relaxation of the host's own cell in our DFT code (10 atoms): 126 s on 8 vCPUs (AMD EPYC).", "DD-RSH-CAM band edges of the host in our DFT code (10 atoms): 94 s on 8 vCPUs (AMD EPYC).", "HSE06 single point of a reference in our DFT code, 2 runs (2 atoms): 36 to 37 s each on 8 vCPUs (AMD EPYC).", "r²SCAN single point, with a search for lower states, in our DFT code, 3 runs (60 atoms): 42 to 53 s each on 8 vCPUs (AMD EPYC, Intel Xeon).", "r²SCAN single point of a reference in our DFT code, 2 runs (2 atoms): 5 to 6 s each on 8 vCPUs (AMD EPYC)."]}